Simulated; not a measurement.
{"formula": "Li2EuGeS4", "space_group": "I-42m", "property": "Mössbauer parameters", "of": {"nucleus": "151Eu"}, "method": {"name": "r²SCAN", "program": "dft", "known_error": "In our tests its isomer shifts missed 26 measured ones by 1.3 mm/s on average, of a range of 14."}, "notes": ["The parameters are for atoms at rest. Velocities are for the γ ray of 21.54 keV. The coupling is eQVzz, for the ground level's tabulated quadrupole moment Q of +903 mb (Stone, IAEA, INDC(NDS)-0833, 2021).", "The isomer shift is against EuF₃, from the density at the nucleus by a straight line that is fitted to the measured shifts of 26 sites. It spreads the shifts of Eu(II) about half as widely again as they are measured. For Eu(III) it has held only in oxides and a fluoride. Beside Cl and Br, r²SCAN left that ion partly divalent, and its shift 4 mm/s too low. We haven't compared this nucleus's calculated couplings with measured ones.", "Spin–orbit coupling is left out, which can move the gradients at and beside Eu. In our tests it moved some heavy elements' by next to nothing, and Bi's in Bi₂Se₃ by over half.", "The gradients are those of the magnetic state, whose order, uneven filling of the orbitals or slight distortion can give a site a gradient or an asymmetry that the structure's symmetry forbids.", "The remaining notes are on the crystal's structure and ground state.", "r²SCAN can make the volume of a compound of divalent Eu 5% too small.", "r²SCAN puts europium's filled 4f states too high, so the real gap may be much wider than r²SCAN's.", "r²SCAN can choose the wrong magnetic order, or give one to a crystal that really has none."], "caution": "The crystal's structure or ground state is in some doubt; see the notes after the results.", "structure": {"cell": {"a": 6.539, "c": 7.691}, "sites": [["Li", "4d", 0, 0.5, 0.25], ["Eu", "2a", 0, 0, 0], ["Ge", "2b", 0, 0, 0.5], ["S", "8i", 0.1973, 0.1973, 0.336]], "relaxed_in": "r²SCAN", "starting_structure": "a measured one from the Crystallography Open Database"}, "values": {"sites": {"Eu": {"isomer_shift_mm_per_s": -13.4, "quadrupole_coupling_mm_per_s": -1.82, "Vzz_1e21_V_per_m2": -1.45, "asymmetry": 0, "Vzz_axis": "along c"}}}, "ground_state": {"method": "r²SCAN", "program": "dft", "energy_above_hull_meV_per_atom": 0, "magnetic_order": "antiferromagnetic", "kind_of_order_is_decided_in_this_method": false}, "notes_on_the_results": {"notes": ["No hyperfine field is given, since in our tests at Eu and Gd its contact part was 3 to 8 times the whole measured field.", "The remaining notes are on the crystal's structure and ground state.", "The magnetic order is undecided, since the lowest states are too close to rank with confidence."]}, "run_times": {"this_property": ["r²SCAN single point with electric field gradients (16 atoms, 108 k-points, spin-polarised): 22 s on 4 vCPUs (AMD EPYC)."]}}